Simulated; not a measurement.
{"material": "amorphous Zr₅₆Nb₂₆Hf₁₈ oxide", "family": "optical oxide films and glasses", "design": {"base": "Zr", "second": "Hf", "second_percent": 18, "third": "Nb", "third_percent": 26, "fourth": null, "fourth_percent": 0}, "nominal_atomic_percent": {"Hf": 5.75, "Nb": 8.31, "O": 68.05, "Zr": 17.89}, "method": "One cell of this glass, which learned potentials quenched from the melt and DFT then relaxed. One cell's values scatter about the glass's. Springs kept the hot anions from pairing. So fast a quench leaves more disorder than a real glass has, and the composition may really crystallise or unmix. VASP then calculated the cells in r²SCAN+rVV10 at one k-point, without spin. A cell counts as relaxed if no force is over 0.15 eV/Å. A learned potential proposes how the ions follow a strain or a field, and directions in which it slides are pinned. That can leave one cell's modulus a fifth too high. The moduli are Voigt's averages, an upper bound. Neighbours are counted within 1.32 times the cation's usual distance to its three nearest anions, and their means are over the cations. The mean bond length averages each kind of bond's median. The formation energy is from the elements' crystals and molecules, whose runs had their own cutoff and k-meshes, with no correction. The electrons' responses are plain r²SCAN's. The spectrum is of independent electrons on a finer mesh, with the empty bands raised by HSE06's shift. Tauc's line is fitted where α is 30,000 to 200,000 per cm, and no gap is given where it ends well below the cells' lowest transitions. The index is at 633 nm, from ε∞ in a finite field, with that spectrum's dispersion.", "check_against_measurements": {"summary": "Against measurements on dense films and bulk glasses of oxides and oxynitrides, this method's mean error, and its root-mean-square error in a change, were: density 1% low and 5% (45 cases); Young's modulus 18% low and 21% (29 cases); index 1% high and 3% (34 cases); dielectric constant κ 3% low and 37% (76 cases); Tauc gap 13% low and 23% (31 cases, and 1 with no value). Over amorphous materials of all sorts, they were 1% high and 2% for 50 bond lengths, and 1% high and 13% for 53 coordination numbers. No formation energy or thermal conductivity was compared.", "properties": {"density": {"bar": "met", "least_change_taken_as_resolved": "12%"}, "Young's modulus": {"bar": "missed, with an error in a change of 21% (23% among films), against a bar of 11% and 64% for predicting no change", "least_change_taken_as_resolved": "26%"}, "refractive index": {"bar": "missed, with an error in a change of 4.1% among films, against a bar of 3.5% and 19% for predicting no change", "least_change_taken_as_resolved": "7%"}, "dielectric constant κ": {"bar": "missed, with an error in a change of 37% (45% among films), against a bar of 15% and 90% for predicting no change", "least_change_taken_as_resolved": "57%"}, "Tauc gap": {"bar": "missed, with an error in a change of 23%, against a bar of 9% and 39% for predicting no change", "least_change_taken_as_resolved": "26%"}, "mean bond length": {"bar": "missed, with an error in a change of 2.7% among films, against a bar of 2% and 22% for predicting no change", "least_change_taken_as_resolved": "4%"}, "mean coordination number": {"bar": "missed, with an error in a change of 13% (15% among films), against a bar of 10% and 69% for predicting no change", "least_change_taken_as_resolved": "17%"}}}, "known_limit": "In the comparison with measurements, five of nine films with much La or Zr had a calculated κ of 1.6 to 1.8 times the measured one, though two of LaLuO₃ had a third too little. So a rise in κ that comes from adding either may not be real.", "atoms_in_the_cell": {"Hf": 5, "Nb": 10, "O": 71, "Zr": 18}, "density_g_per_cm3": 5.792, "youngs_modulus_gpa": 119.966, "mean_coordination": 6.455, "mean_bond_length_angstrom": 2.091, "formation_energy_ev_per_atom": -3.402, "static_dielectric_constant": 22.682, "refractive_index": 2.194, "tauc_gap_ev": 4.538, "bulk_modulus_gpa": 121.849, "shear_modulus_gpa": 44.901, "electronic_dielectric_constant": 4.62, "hse06_gap_between_levels_at_gamma_ev": 4.448, "failures": [], "structure_from_the_learned_potential": {"cubic_cell_side_angstrom": 10.978, "positions_angstrom": {"Hf": [[5.916, 9.146, 3.868], [3.557, 7.35, 3.017], [5.624, 7.312, 0.411], [9.864, 3.632, 10.304], [8.14, 7.046, 2.777]], "Nb": [[0.585, 10.688, 5.938], [0.058, 4.836, 1.986], [7.014, 5.002, 9.459], [3.375, 9.515, 6.49], [1.727, 1.366, 0.068], [0.212, 5.809, 7.542], [5.987, 3.057, 6.984], [1.631, 4.664, 4.554], [9.203, 10.088, 3.988], [5.148, 7.605, 7.989]], "O": [[0.778, 7.004, 6.308], [10.411, 4.031, 8.328], [2.386, 6.377, 4.523], [9.703, 0.672, 5.087], [2.974, 3.422, 4.148], [3.97, 0.985, 3.159], [10.03, 8.972, 1.374], [0.328, 6.873, 9.092], [6.88, 8.407, 7.333], [9.547, 1.887, 9.357], [7.923, 10.866, 8.284], [4.246, 9.26, 2.636], [9.435, 3.665, 1.643], [7.237, 7.216, 4.802], [9.414, 3.218, 5.346], [5.988, 7.418, 2.487], [9.827, 6.354, 1.78], [1.679, 8.115, 2.709], [2.855, 10.669, 0.588], [4.843, 9.632, 7.92], [7.795, 9.123, 2.836], [5.704, 1.12, 0.044], [6.211, 0.077, 2.917], [1.961, 5.007, 2.169], [7.135, 4.782, 7.665], [7.732, 3.31, 10.577], [2.495, 1.988, 9.443], [0.984, 4.311, 6.231], [7.391, 5.225, 3.122], [5.981, 3.848, 5.213], [8.354, 0.3, 10.784], [4.859, 10.201, 5.42], [5.66, 1.245, 8.091], [9.266, 8.927, 9.919], [2.143, 5.245, 8.474], [2.842, 2.481, 1.304], [1.121, 7.939, 0.151], [4.665, 7.704, 4.713], [3.725, 6.729, 1.068], [1.319, 1.113, 4.993], [0.303, 5.253, 0.087], [6.025, 5.196, 0.512], [0.46, 10.876, 10.534], [8.82, 5.501, 10.043], [10.707, 0.65, 7.473], [3.305, 7.84, 7.227], [2.093, 10.664, 7.24], [10.168, 9.257, 6.206], [9.489, 7.879, 4.204], [6.317, 1.449, 5.737], [5.998, 9.358, 0.437], [4.105, 3.232, 6.988], [4.465, 5.452, 3.24], [0.054, 5.694, 3.801], [7.601, 9.855, 5.26], [7.62, 2.467, 3.177], [6.395, 6.809, 9.435], [5.402, 3.143, 2.196], [0.405, 2.669, 0.229], [9.387, 6.377, 7.116], [0.445, 3.235, 3.314], [3.327, 4.671, 10.604], [9.118, 0.345, 2.628], [7.811, 2.478, 7.69], [5.247, 6.21, 6.812], [5.515, 3.633, 9.109], [4.065, 7.421, 9.685], [1.928, 9.213, 5.258], [0.123, 9.826, 3.825], [0.997, 0.641, 2.03], [7.86, 7.494, 0.713]], "Zr": [[5.748, 5.83, 4.723], [5.749, 1.828, 3.824], [9.81, 10.812, 9.261], [4.737, 10.888, 1.317], [6.414, 10.648, 6.962], [0.589, 7.765, 4.432], [3.381, 3.642, 8.806], [10.063, 7.249, 10.826], [2.164, 1.742, 3.24], [0.953, 9.601, 1.454], [7.064, 1.471, 9.601], [9.562, 2.232, 3.659], [3.863, 4.381, 1.556], [7.236, 3.854, 1.68], [2.295, 6.475, 10.199], [9.704, 2.486, 7.166], [8.528, 7.934, 6.255], [8.094, 9.609, 0.792]]}}, "structure_relaxed_by_dft": {"cubic_cell_side_angstrom": 10.966, "positions_angstrom": {"Hf": [[5.905, 9.15, 3.875], [3.546, 7.357, 3.011], [5.621, 7.296, 0.418], [9.867, 3.63, 10.294], [8.111, 7.032, 2.776]], "Nb": [[0.585, 10.666, 5.907], [0.051, 4.842, 1.998], [7.022, 5.015, 9.426], [3.379, 9.465, 6.444], [1.734, 1.369, 0.057], [0.223, 5.804, 7.542], [5.996, 3.048, 6.989], [1.628, 4.66, 4.563], [9.178, 10.056, 3.959], [5.133, 7.592, 7.988]], "O": [[0.807, 6.983, 6.3], [10.405, 4.041, 8.326], [2.382, 6.375, 4.513], [9.666, 0.643, 5.065], [2.976, 3.427, 4.156], [3.969, 0.996, 3.185], [10.0, 8.966, 1.4], [0.328, 6.875, 9.09], [6.872, 8.386, 7.322], [9.558, 1.886, 9.331], [7.939, 10.849, 8.272], [4.24, 9.265, 2.63], [9.419, 3.671, 1.641], [7.213, 7.209, 4.786], [9.394, 3.196, 5.307], [5.945, 7.409, 2.499], [9.811, 6.356, 1.785], [1.661, 8.105, 2.707], [2.853, 10.693, 0.607], [4.828, 9.6, 7.909], [7.757, 9.099, 2.828], [5.755, 1.143, 0.088], [6.207, 0.084, 2.928], [1.95, 5.008, 2.193], [7.173, 4.779, 7.635], [7.739, 3.322, 10.543], [2.477, 2.008, 9.422], [0.964, 4.282, 6.234], [7.355, 5.211, 3.095], [5.969, 3.833, 5.204], [8.39, 0.305, 10.769], [4.869, 10.207, 5.422], [5.676, 1.236, 8.117], [9.249, 8.922, 9.922], [2.149, 5.266, 8.449], [2.845, 2.489, 1.303], [1.115, 7.948, 0.161], [4.631, 7.724, 4.734], [3.713, 6.71, 1.072], [1.285, 1.122, 4.97], [0.304, 5.25, 0.097], [6.016, 5.19, 0.507], [0.472, 10.864, 10.522], [8.826, 5.51, 10.041], [10.694, 0.641, 7.442], [3.292, 7.805, 7.245], [2.109, 10.623, 7.202], [10.182, 9.211, 6.186], [9.467, 7.88, 4.179], [6.318, 1.445, 5.753], [5.987, 9.347, 0.44], [4.105, 3.171, 6.974], [4.438, 5.455, 3.252], [0.035, 5.684, 3.813], [7.604, 9.838, 5.254], [7.61, 2.447, 3.159], [6.418, 6.817, 9.424], [5.382, 3.155, 2.215], [0.4, 2.665, 0.247], [9.387, 6.363, 7.1], [0.452, 3.24, 3.316], [3.301, 4.668, 10.589], [9.089, 0.322, 2.588], [7.818, 2.469, 7.676], [5.238, 6.178, 6.812], [5.512, 3.663, 9.073], [4.089, 7.397, 9.693], [1.933, 9.188, 5.222], [0.124, 9.825, 3.829], [0.974, 0.657, 2.036], [7.838, 7.48, 0.722]], "Zr": [[5.722, 5.821, 4.73], [5.742, 1.854, 3.847], [9.821, 10.793, 9.238], [4.748, 10.888, 1.333], [6.409, 10.63, 6.974], [0.58, 7.748, 4.428], [3.375, 3.66, 8.772], [10.03, 7.238, 10.822], [2.165, 1.755, 3.23], [0.933, 9.607, 1.458], [7.105, 1.471, 9.602], [9.558, 2.205, 3.619], [3.858, 4.39, 1.554], [7.215, 3.833, 1.66], [2.277, 6.482, 10.195], [9.714, 2.496, 7.141], [8.515, 7.914, 6.242], [8.074, 9.611, 0.792]]}}, "run_times": ["melt and quench on the learned potential PET-MAD-S 1.6 (with VASP's single points, to correct its pressure), 6 runs (100 to 104 atoms): 5,436 to 6,025 s each on 4 vCPUs (Intel Xeon).", "r²SCAN+rVV10 relaxation in VASP, 6 runs (100 to 104 atoms): 302 to 1,540 s each on 16 vCPUs (AMD EPYC, Intel Xeon).", "r²SCAN response to a field in VASP, 4 runs (100 to 104 atoms): 2,064 to 3,366 s each on 16 vCPUs (AMD EPYC).", "r²SCAN+rVV10 force constants in VASP, 4 runs (100 to 104 atoms): 432 to 932 s each on 16 vCPUs (AMD EPYC, Intel Xeon).", "r²SCAN+rVV10 elastic constants in VASP, 6 runs (100 to 104 atoms): 825 to 1,786 s each on 16 vCPUs (AMD EPYC, Intel Xeon).", "HSE06 levels in VASP, 4 runs (100 to 104 atoms): 222 to 403 s each on 16 vCPUs (AMD EPYC, Intel Xeon).", "r²SCAN optical spectrum in VASP, 4 runs (100 to 104 atoms): 733 to 972 s each on 16 vCPUs (AMD EPYC, Intel Xeon)."]}